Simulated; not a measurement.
{"formula": "PbSe", "space_group": "Fm-3m", "property": "Seebeck coefficient against doping and temperature", "of": {"carriers": "electrons"}, "method": {"name": "Boltzmann equation at a constant relaxation time, on r²SCAN's bands with spin–orbit coupling and without rVV10", "program": "The DFT code and BoltzTraP2 26.3.1", "known_error": "In our tests on six undoped semimetals at 300 K, it had the wrong sign in four, and missed the measured coefficients by 9 to 177 μV/K. In our tests on 18 doped crystals with gaps under 1 eV in r²SCAN, it missed 76 measured coefficients by 24 μV/K in the median, and nine in ten by under 100. The valence and conduction bands come so close near the Fermi level that the interpolation may not follow them, which our checks wouldn't show. That can put the mean conductivities about 10% off, the first set's mean coefficients about 10% or 10 μV/K, whichever is more, and the other values perhaps further."}, "notes": ["The undoped values hang on the gap, and the coefficient above all on the assumption that electrons and holes have the same relaxation time.", "Each mass is that of one parabolic band with as many electrons and the same conductivity or Seebeck coefficient. Those are of the electrons alone, and count the undoped crystal's own among them.", "While one sign of carrier conducts, the coefficient depends on how the relaxation time changes with energy, and not on its length. The second set of values has scattering in proportion to the density of states, which in doped crystals missed measurements by more, nearly always falling short, and sometimes had the wrong sign.", "Doping only moves the Fermi level in the static crystal's bands, which is crude at 10²¹ per cm³. Phonon drag and polarons are left out, and whether the crystal can be so doped or so heated isn't calculated.", "The remaining notes are on the crystal's structure and ground state.", "Without spin–orbit coupling, the gap in r²SCAN+rVV10 of a compound of Pb, Bi or Po can be far wider than the real one, as it is in PbTe and Bi₂Te₃.", "With spin–orbit coupling a gap in r²SCAN+rVV10 is usually too narrow, so it needn't be nearer the real one than the gap without."], "caution": "Some of these results are doubtful; see the notes after them.", "structure": {"cell": {"a": 6.14}, "sites": [["Pb", "4a", 0, 0, 0], ["Se", "4b", 0.5, 0.5, 0.5]], "relaxed_in": "r²SCAN+rVV10", "starting_structure": "a measured one from the Crystallography Open Database"}, "values": {"net_doping_per_cm3": [1e+18, 1e+19, 1e+20, 1e+21], "seebeck_coefficient_microvolt_per_K": {"300 K": [-169, -108, -51, null], "600 K": [-42, -163, -102, null], "900 K": [-11, -91, -146, null]}, "seebeck_coefficient_with_scattering_by_density_of_states_microvolt_per_K": {"300 K": [-79, -17, -7, null], "600 K": [-22, -43, -17, null], "900 K": [-21, -31, -29, null]}, "conductivity_over_relaxation_time_1e18_per_ohm_m_s": {"300 K": [0.51, 2.8, 16, null], "600 K": [1.5, 2.6, 16, null], "900 K": [3.7, 4.1, 15, null]}, "undoped_seebeck_coefficient_microvolt_per_K": {"300 K": -6, "600 K": -7, "900 K": -1}, "undoped_seebeck_coefficient_with_scattering_by_density_of_states_microvolt_per_K": {"300 K": -11, "600 K": -14, "900 K": -20}, "undoped_conductivity_over_relaxation_time_1e18_per_ohm_m_s": {"300 K": 0.3, "600 K": 1.4, "900 K": 3.6}, "undoped_carriers_of_each_sign_per_cm3": {"300 K": 3.4e+17, "600 K": 2.9e+18, "900 K": 1.1e+19}, "fermi_level_above_the_conduction_band_bottom_eV": {"300 K": [0.01, 0.1, 0.27, null], "600 K": [-0.01, 0.06, 0.25, null], "900 K": [0.0, 0.03, 0.22, null]}, "conductivity_mass_in_electron_masses": {"300 K": [0.066, 0.099, 0.17, null], "600 K": [0.11, 0.12, 0.18, null], "900 K": [0.15, 0.15, 0.19, null]}, "seebeck_mass_in_electron_masses": {"300 K": [0.12, 0.18, 0.37, null], "600 K": [0.21, 0.24, 0.4, null], "900 K": [0.31, 0.32, 0.44, null]}, "highest_power_factor_over_relaxation_time_1e10_W_per_m_K2_s": {"300 K": 5.8, "600 K": 23, "900 K": 50}, "doping_at_that_power_factor_per_cm3": {"300 K": 5e+20, "600 K": 5e+20, "900 K": 6e+20}, "seebeck_coefficient_at_that_power_factor_microvolt_per_K": {"300 K": -32, "600 K": -63, "900 K": -91}, "with_a_coefficient_of_at_least_100_microvolt_per_K": {"highest_power_factor_over_relaxation_time_1e10_W_per_m_K2_s": {"300 K": 3.4, "600 K": 16, "900 K": 46}, "doping_at_that_power_factor_per_cm3": {"300 K": 1e+19, "600 K": 1e+20, "900 K": 4e+20}, "seebeck_coefficient_at_that_power_factor_microvolt_per_K": {"300 K": -100, "600 K": -101, "900 K": -101}}, "gap_of_these_bands_eV": 0.05}, "ground_state": {"method": "r²SCAN+rVV10", "program": "dft", "energy_above_hull_meV_per_atom": 0, "magnetic_order": "none"}, "notes_on_the_results": {"notes": ["The undoped crystal's own electrons and holes change the coefficient by 10 μV/K or more up to 10¹⁸ per cm³ at 300 K, up to 10¹⁹ at 600 K and up to 10¹⁹ at 900 K, and the second set's often at heavier doping and lower temperature too. Those values hang on the gap, and on giving electrons and holes the same relaxation time. r²SCAN usually makes a gap too narrow. HSE06 gives these bands a gap of 0.14 eV.", "The bands have a gap of 0.05 eV, against a gap of 0.60 eV without spin–orbit coupling. A narrow gap or an overlap can change much with the method, and these results with it.", "Within 0.3 eV of their bottom, the conduction bands have minima at L (4 valleys). Valleys with a barrier of under 15 meV between them count as one. Where two bands cross, the interpolation can make the crossing look like a valley.", "The sums count the calculated bands' states within 1.2 eV of the band edges, with BoltzTraP2's limit on the Fermi function's argument (fd._FD_XMAX) set to 60. For the second set, our script finds the mean squared velocity at each energy in bins of 0.005 meV, on up to eight randomly shifted k-meshes.", "BoltzTraP2 interpolated the bands from 139 k-points that symmetry leaves distinct, and misses further points near the edges by about 1 meV. As a check, the sums were repeated with those further points in the interpolation, and on a coarser mesh of the interpolated bands, each time with other random shifts. That changes the given tables of Seebeck coefficients and conductivities by 1% or less, with a coefficient's size taken as at least 86 μV/K and at most 500.", "A null Seebeck coefficient at one doping is where the Fermi level would lie over 0.5 eV beyond the gap, which wasn't calculated.", "The highest power factor is sought among the dopings of 10¹⁷ to 10²¹ per cm³ that give the coefficient the carriers' own sign, and leave the Fermi level within 0.5 eV of the gap. At 300, 600 and 900 K it is still rising at one of those limits. At 300, 600 and 900 K its coefficient is under 100 μV/K in size, so the carriers' own conduction of heat would leave a poor thermoelectric.", "The remaining notes are on the crystal's structure and ground state.", "An estimate puts this formula's other structure higher. It rests on a stored DFT result in the DFT code's r²SCAN+rVV10."]}, "run_times": {"this_property": ["r²SCAN single point, 2 runs (2 atoms): 1 s (6×6×6 k-mesh) and 2 s (9×9×9 k-mesh) on 4 vCPUs (Intel Xeon).", "r²SCAN single point with band energies, 2 runs (2 atoms, 7×7×7 k-mesh): 2 s (bands at 73 k-points) and 2 s (bands at 3 k-points) on 4 vCPUs (Intel Xeon).", "r²SCAN+SOC single point with band energies, 4 runs (2 atoms, 7×7×7 k-mesh): from 5 s (bands at 8 k-points) to 15 s (bands at 96 k-points) on 4 vCPUs (AMD EPYC), summing to 36 s.", "BoltzTraP2, band interpolation and Boltzmann transport, 3 runs (2 atoms, 2 bands): from 17 s to 26 s (both of those: 139 irreducible k-points) on 4 vCPUs (AMD EPYC), summing to 63 s.", "BoltzTraP2, band interpolation and search for valleys (2 atoms, 2 bands, 139 irreducible k-points): 21 s on 4 vCPUs (AMD EPYC).", "Together these used 8.5 vCPU-minutes."]}}